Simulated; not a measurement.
{"formula": "C2H5NS", "space_group": "P2_1/c", "property": "relaxed structure and formation energy", "method": {"name": "r²SCAN+rVV10", "program": "dft", "known_error": "On molecular and organic crystals with hydrogen in our tests, none with a Hubbard U, it put 14 formation energies 0.1 eV per atom below their measured enthalpies, and made volumes 5% too small, on average. Its competing phases and elements may have used any of our builds. Put on one zero, their energies agreed within 0.13 meV per atom in nine of ten, but about one magnetic run in fifty ended in another state."}, "notes": ["The hull is built from a list of measured and predicted phases of these elements, in the same method. Most of those were relaxed by a learned potential and then loosely by DFT, which in a few left the potential's cell as it was.", "The formation energy leaves out zero-point energy, which matters with so much hydrogen, and in our tests those of compounds rich in N–H bonds lay 0.06 to 0.19 eV per atom below their measured enthalpies.", "The cohesive energy is relative to free atoms, and not to free molecules.", "An organic compound can lie far above the hull and still keep, since its bonds change only over high barriers.", "The groups are judged by their atoms' distances, and leave out bonds to metals.", "A label such as C1 counts that element's sites, in the structure's order.", "The formation energy is relative to graphite, H₂ molecules, N₂ molecules and orthorhombic S₈.", "Our list of phases has no other structure of this formula, so none was compared.", "In a crystal of molecules, the gap in r²SCAN+rVV10 was typically 35 to 45% narrower than by G₀W₀ in our tests."], "values": {"formation_energy_eV_per_atom": -0.185, "energy_above_hull_meV_per_atom": 86, "cohesive_energy_eV_per_atom": 4.07, "band_gap_eV": 2.93, "gap_is_direct": false, "least_direct_gap_eV": 2.98, "density_g_per_cm3": 1.38, "volume_Å3_per_atom": 10.05, "magnetic_order": "none", "covalent_groups_of_non_metals_per_formula_unit": {"C2H5NS": 1}, "dimensions_of_bonding": 0, "is_polar": false, "nearest_neighbours_Å": {"H–N": 1.02, "C–H": 1.09, "C–N": 1.31, "C–S": 1.68}, "neighbours": {"C1 and C3": "3 H at 1.09 Å and 1 C at 1.49 to 1.50 Å", "C2 and C4": "1 N at 1.31 to 1.32 Å, 1 C at 1.49 to 1.50 Å (N–C–C 116 to 117°) and 1 S at 1.68 to 1.69 Å", "H1, H2, H3, H4, H6 and H10": "1 C at 1.09 Å", "H5, H7, H8 and H9": "1 N at 1.02 to 1.03 Å, facing 1 S at 2.32 to 2.48 Å (N–H···S 158 to 179°)", "N1 and N2": "2 H at 1.02 to 1.03 Å (118° apart) and 1 C at 1.31 to 1.32 Å", "S1 and S2": "1 C at 1.68 to 1.69 Å"}, "lowest_mixture_of_other_formulas": [{"formula": "(NH4)2S", "space_group": "Fm-3m", "share_of_atoms": 0.458, "formation_energy_eV_per_atom": -0.377, "structure_is_from": "OQMD"}, {"formula": "(NH4)2S5", "space_group": "P2_1/c", "share_of_atoms": 0.208, "formation_energy_eV_per_atom": -0.3, "structure_is_from": "the Materials Project"}, {"formula": "C", "share_of_atoms": 0.194}, {"formula": "CH4", "space_group": "I-43m", "share_of_atoms": 0.139, "formation_energy_eV_per_atom": -0.258, "structure_is_from": "the Materials Project"}], "energy_above_that_mixture_meV_per_atom": 86}, "measured": ["Measured at 100 K: a = 7.030 Å, b = 9.911 Å, c = 11.019 Å and β = 99.64° (Hambley et al., Journal of the Chemical Society Perkin Transactions 2, 2002; COD 7204998). The relaxed volume is 4.4% smaller. In the measured cell, the relaxed fractional coordinates put every atom but H within 0.08 Å of its measured place, and every H within 0.18 Å. A measured place of H is often rough, above all where it was found with X-rays, which hardly see H and put it too near the atom that it is bonded to.", "Measured: volume 10.51 Å³/atom (100 K, diffraction)."], "structure": {"cell": {"a": 6.863, "b": 9.775, "c": 10.964, "beta": 100.31}, "sites": [["C", "4e", 0.1648, 0.076, 0.1842], ["C", "4e", 0.2286, 0.0597, 0.0618], ["C", "4e", 0.2703, 0.5909, 0.0101], ["C", "4e", 0.2839, 0.5622, 0.1454], ["H", "4e", 0.0221, 0.128, 0.1735], ["H", "4e", 0.1547, 0.5229, 0.7289], ["H", "4e", 0.1455, 0.6599, 0.9799], ["H", "4e", 0.2495, 0.0025, 0.4548], ["H", "4e", 0.2382, 0.1411, 0.6105], ["H", "4e", 0.274, 0.1394, 0.2438], ["H", "4e", 0.2643, 0.0932, 0.7674], ["H", "4e", 0.3093, 0.6373, 0.6036], ["H", "4e", 0.342, 0.5811, 0.4563], ["H", "4e", 0.404, 0.6437, 0.9943], ["N", "4e", 0.2599, 0.0659, 0.6768], ["N", "4e", 0.3015, 0.5602, 0.5395], ["S", "4e", 0.2096, 0.19, 0.9591], ["S", "4e", 0.3268, 0.6896, 0.2503]], "relaxed_in": "r²SCAN+rVV10", "before_relaxation": {"source": "a measured one from the Crystallography Open Database", "space_group": "P2_1/c", "cell": {"a": 7.03, "b": 9.911, "c": 11.019, "beta": 99.64}, "sites": [["C", "4e", 0.1675, 0.0766, 0.1858], ["C", "4e", 0.2304, 0.06, 0.0626], ["C", "4e", 0.2636, 0.5888, 0.0104], ["C", "4e", 0.2851, 0.5604, 0.1459], ["H", "4e", 0.0369, 0.1416, 0.1703], ["H", "4e", 0.1471, 0.5242, 0.7266], ["H", "4e", 0.1505, 0.6592, 0.9843], ["H", "4e", 0.2383, 0.0146, 0.4625], ["H", "4e", 0.258, 0.146, 0.611], ["H", "4e", 0.2695, 0.1346, 0.2474], ["H", "4e", 0.278, 0.088, 0.769], ["H", "4e", 0.299, 0.632, 0.599], ["H", "4e", 0.347, 0.576, 0.456], ["H", "4e", 0.3919, 0.6409, 0.9947], ["N", "4e", 0.2709, 0.0658, 0.6782], ["N", "4e", 0.2955, 0.5598, 0.5389], ["S", "4e", 0.2183, 0.1888, 0.9615], ["S", "4e", 0.3244, 0.6871, 0.249]]}}, "notes_on_the_results": {"notes": ["DFT reaches this structure both by itself and after a learned potential has taken the relaxation's first steps. No distortion of lower symmetry was looked for, except any that an order of spins or orbitals brings, so the crystal may be unstable against one.", "The strongest bonds, judged by their lengths, form separate C₂H₅NS groups, and the shortest contact between those is H–S at 2.32 Å. Between atoms other than H it is N–N at 3.23 Å.", "The relaxed crystal is itself among the listed phases, and the Materials Project or the COD lists a sample in its space group.", "No moments survive from a start with parallel spins.", "The band gap is indirect, from a point near k = (0, 0.39, 0) to Γ. At their nearest, the two edges' k-points lie 0.25 Å⁻¹ apart. The least direct gap lies at Γ. Here k is in the reciprocal axes of the conventional cell."]}, "run_times": {"relaxation_and_ground_state": ["The learned potential PET-MAD, first guess at the structure, which DFT may not use (72 atoms): 25 s on 4 vCPUs (Intel Xeon).", "r²SCAN+rVV10 single point, 2 runs (72 atoms, 12 k-points, spin-polarised): 10 to 11 s each on 16 vCPUs (AMD EPYC).", "r²SCAN+rVV10 relaxation, 4 runs (72 atoms): from 11 s (12 k-points, 8 steps) to 30 s (12 k-points, 5 steps) on 16 vCPUs, summing to 84 s.", "r²SCAN+rVV10 single point with band energies, 3 runs (72 atoms, 16 k-points): from 10 s (bands at 9 k-points) to 37 s (bands at 34 k-points) on 16 vCPUs, summing to 72 s.", "Together these used 49 vCPU-minutes."]}}